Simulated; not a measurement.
{"formula": "GaAl3As4", "space_group": "P-43m", "property": "point defect", "of": {"defect": "interstitial Al"}, "method": {"name": "HSE06 supercell at one k-point, with the atoms held where r²SCAN left them after a search in PBEsol, and corrected for its size", "program": "VASP 6.6.1, with our DFT code for the band gap and the permittivities, and pydefect 0.10.1 for the correction", "known_error": "This sort of defect wasn't checked systematically, but donors' levels deeper than 0.1 eV were 0.3 eV from measured ones on average, and anion vacancies' 0.5 eV."}, "notes": ["Charges from +3 to +1 were calculated, in a supercell of 48 atoms whose images lie 9.8 Å apart. There, at one mean-value k-point, away from Γ, VASP relaxed five defect structures with PBEsol, and then, with r²SCAN, the best at each charge that the defect held. A relaxation stops, often at its first step in the second functional, once it is predicted to gain under 4 meV more in the first or 8 meV in the second, and that gain is counted. One that runs out of steps may have up to 50 meV left. The size correction (after Kumagai and Oba) uses a static permittivity of 11.0.", "Each charge's spin was chosen in PBEsol, at a k-point that splits degenerate levels, so a higher one may be the true one. Only its likeliest places were calculated, so a lower one may have been missed. Only the nearest neighbours are listed, so longer bonds may be left out.", "A shallow level's depth isn't the hybrid's own, since the model takes its mass and permittivity from the study in r²SCAN.", "The remaining notes are on the crystal's structure and ground state.", "The gap in r²SCAN is typically 20 to 30% too narrow, by our tests."], "caution": "Some of these results are doubtful; see the notes after them.", "values": {"host_band_gap_eV": 1.9, "stable_charges": [3, 2, 1, 0], "further_charges_may_be_stable": true, "transition_levels": [{"charges": "+3/+2", "above_valence_band_eV": 0.82, "below_conduction_band_eV": 1.08}, {"charges": "+2/+1", "above_valence_band_eV": 1.1, "below_conduction_band_eV": 0.8}, {"charges": "+1/0", "above_valence_band_eV": 1.88, "below_conduction_band_eV": 0.02, "kind": "shallow donor"}]}, "structure": {"cell": {"a": 5.677}, "sites": [["Ga", "1a", 0, 0, 0], ["Al", "3c", 0, 0.5, 0.5], ["As", "4e", 0.2504, 0.2504, 0.2504]], "relaxed_in": "r²SCAN", "starting_structure": "an ordered model of a disordered alloy, made by putting other elements into a structure from the Materials Project or the Crystallography Open Database and relaxing it with the learned potential PET-OMat"}, "ground_state": {"method": "r²SCAN", "program": "our DFT code", "energy_above_hull_meV_per_atom": 3, "magnetic_order": "none"}, "notes_on_the_results": {"notes": ["VASP then ran HSE06 on three of the defect's structures and on the perfect cell, with the atoms held. Those are the states that were stable in r²SCAN or might become so, and the hybrid hasn't tested any other charge. The valence-band top is the perfect cell's highest level, moved by r²SCAN's step from its k-point to the true top, and the gap of 1.9 eV is HSE06's by our DFT code.", "As the Fermi level rises through the gap, the defect's charge goes from +3 to +2, then +1, then 0. (+3/+2) lies 0.82 eV above the valence-band top and 1.08 eV below the conduction-band bottom. (+2/+1) lies 1.10 eV above the valence-band top and 0.80 eV below the conduction-band bottom. (+1/0) is shallow: no supercell had that charge, and a hydrogen-like model with a calculated band mass of 0.17 free-electron masses binds it by roughly 0.019 eV. No negative state was found to be stable in the gap.", "Counting from the valence-band top, the study from r²SCAN's energies, in the same gap, has (+3/+2) at 0.78 eV; (+2/+1) at 1.09 eV; (+1/0) shallow, about 0.019 eV from the conduction-band bottom by a hydrogen-like model.", "At a charge of +3, it has 4 As at 2.46 Å and 6 Al at 2.94 to 2.97 Å. At a charge of +2, with one unpaired electron, it has 4 As at 2.52 Å and 6 Al at 2.92 to 2.95 Å. At a charge of +1, it has 4 As at 2.56 Å and 6 Al at 2.89 to 2.96 Å.", "No run was made at a charge of 0, so a deeper state there isn't ruled out. No run was made at a negative charge, since the search stops where PBEsol shows no level of the defect's own for more electrons, so such a state isn't ruled out."]}, "run_times": {"this_property": ["Our DFT code, r²SCAN single point (8 atoms, 54 k-points): 6 s on 4 vCPUs (AMD EPYC).", "Our DFT code, HSE06 single point with band energies (8 atoms, 54 k-points, bands at 1 k-point): 14 s on 16 vCPUs (AMD EPYC).", "Our DFT code, r²SCAN single point with band energies (8 atoms, 5×5×5 k-mesh, bands at 4 k-points): 4 s on 4 vCPUs (AMD EPYC).", "Our DFT code, r²SCAN DFPT Γ-point phonons, permittivity and Born charges with their ground state (8 atoms, 5×5×5 k-mesh, 5×5×5 k-mesh for the density and further k-points of its own for the field's response): 24 s on 16 vCPUs (AMD EPYC).", "pydefect, finite-size charge corrections, 11 runs: 2 to 3 s each on 4 vCPUs (AMD EPYC), summing to 26 s.", "Its runs, timed or not, include those on the perfect crystal, and the semilocal search for the defect's structures."]}}